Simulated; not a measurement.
{"formula": "AgRhS2", "space_group": "R3m", "property": "band gap under pressure", "method": {"name": "r²SCAN, from cells of slightly less and more volume with the shape and atoms relaxed, at 0 K", "program": "dft", "known_error": "In our tests of r²SCAN on nine mostly stiff crystals without moments, the gap's dE/d ln V was on average 1.0 eV from the measured one and its dE/dP 7 meV per GPa, though a soft crystal's error per GPa can be many times that."}, "notes": ["The remaining notes are on the crystal's structure and ground state.", "r²SCAN puts Cu's and Ag's filled d levels too high, so such a compound's gap is typically 0.6 to 1.1 eV too narrow, and can close."], "caution": "The crystal's structure or ground state is in some doubt; see the notes after the results.", "values": {"gap_slope_with_pressure_meV_per_GPa": 18.3, "gap_slope_with_log_volume_eV": -1.83, "least_direct_gap_slope_with_log_volume_eV": -1.34, "hydrostatic_bulk_modulus_GPa": 100}, "structure": {"cell": {"a": 3.545, "c": 20.016}, "sites": [["Ag", "3a", 0, 0, 0], ["Rh", "3a", 0, 0, 0.1541], ["S", "3a", 0, 0, 0.4235], ["S", "3a", 0, 0, 0.8793]], "relaxed_in": "r²SCAN", "starting_structure": "a calculated one from the Alexandria database"}, "ground_state": {"method": "r²SCAN", "program": "dft", "energy_above_hull_meV_per_atom": 38, "band_gap_eV": 0.81, "magnetic_order": "none"}, "notes_on_the_results": {"notes": ["With 2% less and more volume (steps of 0.02 in ln V), and the shape and atoms relaxed, the pressure changes by +2.09 and −1.91 GPa, which is a bulk modulus of 100 GPa. Each 1% of volume changes a by 0.38% and c by 0.24%.", "The r²SCAN gap changes by +38 meV when squeezed and by −35 meV when stretched, so dE/d ln V is −1.83 eV and dE/dP is 18.3 meV per GPa.", "The least direct gap changes by +28 meV when squeezed and by −26 meV when stretched, so its dE/d ln V is −1.34 eV and its dE/dP is 13.4 meV per GPa.", "The remaining notes are on the crystal's structure and ground state.", "The crystal lies 38 meV per atom above another structure of this formula, one from OQMD in space group P2_1/m."]}, "run_times": {"this_property": ["r²SCAN relaxation in a fixed cell, 5 runs (4 atoms, 578 k-points): from 11 s to 16 s (both of those: 2 steps) on 4 vCPUs (Intel Xeon), summing to 71 s.", "r²SCAN single point with band energies, 3 runs (4 atoms, 432 k-points, bands at 40 k-points): 9 to 11 s each on 4 vCPUs (Intel Xeon), summing to 31 s.", "Together these used 6.8 vCPU-minutes."]}}